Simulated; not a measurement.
{"series": "Ga0.75Sc0.25N with 4 X on cation sites, in a cell of 48 formula units, stress-free", "what_changes": "the element X", "about": "These values are gathered from the members' own records, and the series may have further members that aren't given here. A pair of members is compared in the methods that have both. The methods disagree on it if two put it in opposite orders, each by more than any stated margin, and it's otherwise too close to tell if one is within that margin. Signs are counted likewise. A percentage is null where the mean size is within the margin. Agreement between methods doesn't show that they're right.", "quantities": [{"quantity": "the rock salt phase's energy over the wurtzite phase's, in meV per formula unit", "methods_and_checks": ["DFT, from structures that the learned potential PET-MAD proposed. Each semilocal functional has its own relaxations, and any other method is a single point on those of r²SCAN+rVV10. Rock salt's cations are always quasi-random. The nearest checks against measurements follow, for r²SCAN+rVV10. The dopant's share past which rock salt is lower than wurtzite, against where it first appears in films: 33% off on 4 values (mark 25%). This missed our marks. It's 49% against 35 to 40% in AlScN, 37% against 58% in ZnMgO, and 19% against 30% in AlCrN."], "members": [{"member": "B", "note": "Its own record lists a doubt. In r²SCAN, the rock salt phase distorted past our own limit of 0.40 Å rms.", "r²SCAN+rVV10": 428.5, "PBEsol": 404.7, "LDA": 404.9, "HSE06": 475.0}, {"member": "Y", "r²SCAN+rVV10": 391.1, "r²SCAN": 444.6, "PBEsol": 363.9, "LDA": 359.0, "HSE06": 451.9}, {"member": "La", "note": "Its own record lists a doubt. In r²SCAN, the rock salt phase distorted past our own limit of 0.40 Å rms.", "r²SCAN+rVV10": 422.3, "PBEsol": 390.9, "LDA": 389.0, "HSE06": 477.3}, {"member": "Lu", "r²SCAN+rVV10": 380.4, "r²SCAN": 436.8, "PBEsol": 357.0, "LDA": 350.6, "HSE06": 445.0}, {"member": "Gd", "r²SCAN+rVV10": 413.2, "r²SCAN": 462.4, "PBEsol": 383.8, "LDA": 379.9, "HSE06": 474.6}, {"member": "In", "r²SCAN+rVV10": 452.1, "r²SCAN": 509.0, "PBEsol": 432.9, "LDA": 429.7, "HSE06": 521.9}, {"member": "Al", "r²SCAN+rVV10": 442.3, "r²SCAN": 497.3, "PBEsol": 409.7, "LDA": 404.7, "HSE06": 499.1}], "agreement": {"margin": 2.0, "all methods": {"on_each_member's_sign": {"agree": 7, "disagree": 0}, "on_each_pair's_order": {"agree": 18, "disagree": 1, "too_close_to_tell": 2}}, "PBEsol against r²SCAN+rVV10": {"on_each_member's_sign": {"agree": 7, "disagree": 0}, "on_each_pair's_order": {"agree": 21, "disagree": 0}, "mean_difference": -26.7, "mean_absolute_difference_as_percent_of_the_mean_size": 6.4, "mean_absolute_difference_in_changes_between_members_as_percent_of_their_mean_size": 18.6}, "LDA against r²SCAN+rVV10": {"on_each_member's_sign": {"agree": 7, "disagree": 0}, "on_each_pair's_order": {"agree": 20, "disagree": 0, "too_close_to_tell": 1}, "mean_difference": -30.3, "mean_absolute_difference_as_percent_of_the_mean_size": 7.2, "mean_absolute_difference_in_changes_between_members_as_percent_of_their_mean_size": 20.6}, "HSE06 against r²SCAN+rVV10": {"on_each_member's_sign": {"agree": 7, "disagree": 0}, "on_each_pair's_order": {"agree": 19, "disagree": 1, "too_close_to_tell": 1}, "mean_difference": 59.3, "mean_absolute_difference_as_percent_of_the_mean_size": 14.2, "mean_absolute_difference_in_changes_between_members_as_percent_of_their_mean_size": 28.2}, "r²SCAN against r²SCAN+rVV10": {"on_each_member's_sign": {"agree": 5, "disagree": 0}, "on_each_pair's_order": {"agree": 10, "disagree": 0}, "mean_difference": 54.2, "mean_absolute_difference_as_percent_of_the_mean_size": 13.0, "mean_absolute_difference_in_changes_between_members_as_percent_of_their_mean_size": 9.4}}}, {"quantity": "the wurtzite phase's gap, in eV", "methods_and_checks": ["DFT, from structures that the learned potential PET-MAD proposed. Each semilocal functional has its own relaxations, and any other method is a single point on those of r²SCAN+rVV10. The gap counts a defect's level. The nearest checks against measurements follow. The HSE06 gap, against AlScN, AlBN, AlYN and ZnMgO films: 12% off on 13 values (mark 10%); the changes are 39% off; 7 of 8 go the right way. This missed our marks."], "members": [{"member": "B", "r²SCAN+rVV10": 2.3, "r²SCAN": 2.29, "PBEsol": 1.89, "LDA": 2.1, "HSE06": 3.12}, {"member": "Y", "r²SCAN+rVV10": 2.69, "r²SCAN": 2.71, "PBEsol": 2.27, "LDA": 2.44, "HSE06": 3.49}, {"member": "La", "r²SCAN+rVV10": 2.22, "r²SCAN": 2.23, "PBEsol": 1.78, "LDA": 1.92, "HSE06": 3.08}, {"member": "Lu", "r²SCAN+rVV10": 2.76, "r²SCAN": 2.77, "PBEsol": 2.32, "LDA": 2.51, "HSE06": 3.56}, {"member": "Gd", "r²SCAN+rVV10": 2.66, "r²SCAN": 2.66, "PBEsol": 2.21, "LDA": 2.37, "HSE06": 3.47}, {"member": "In", "r²SCAN+rVV10": 2.53, "r²SCAN": 2.53, "PBEsol": 2.11, "LDA": 2.3, "HSE06": 3.33}, {"member": "Al", "r²SCAN+rVV10": 2.98, "r²SCAN": 2.99, "PBEsol": 2.52, "LDA": 2.73, "HSE06": 3.8}], "agreement": {"margin": 0.03, "all methods": {"on_each_member's_sign": {"agree": 7, "disagree": 0}, "on_each_pair's_order": {"agree": 20, "disagree": 0, "too_close_to_tell": 1}}, "r²SCAN against r²SCAN+rVV10": {"on_each_member's_sign": {"agree": 7, "disagree": 0}, "on_each_pair's_order": {"agree": 20, "disagree": 0, "too_close_to_tell": 1}, "mean_difference": 0.00571, "mean_absolute_difference_as_percent_of_the_mean_size": 0.3, "mean_absolute_difference_in_changes_between_members_as_percent_of_their_mean_size": 3.6}, "PBEsol against r²SCAN+rVV10": {"on_each_member's_sign": {"agree": 7, "disagree": 0}, "on_each_pair's_order": {"agree": 20, "disagree": 0, "too_close_to_tell": 1}, "mean_difference": -0.434, "mean_absolute_difference_as_percent_of_the_mean_size": 16.8, "mean_absolute_difference_in_changes_between_members_as_percent_of_their_mean_size": 6.8}, "LDA against r²SCAN+rVV10": {"on_each_member's_sign": {"agree": 7, "disagree": 0}, "on_each_pair's_order": {"agree": 20, "disagree": 0, "too_close_to_tell": 1}, "mean_difference": -0.253, "mean_absolute_difference_as_percent_of_the_mean_size": 9.8, "mean_absolute_difference_in_changes_between_members_as_percent_of_their_mean_size": 12.5}, "HSE06 against r²SCAN+rVV10": {"on_each_member's_sign": {"agree": 7, "disagree": 0}, "on_each_pair's_order": {"agree": 20, "disagree": 0, "too_close_to_tell": 1}, "mean_difference": 0.816, "mean_absolute_difference_as_percent_of_the_mean_size": 31.5, "mean_absolute_difference_in_changes_between_members_as_percent_of_their_mean_size": 7.1}}}, {"quantity": "the barrier to uniform reversal by the layered hexagonal structure, in meV per formula unit", "methods_and_checks": ["DFT, from structures that the learned potential PET-MAD proposed. Each semilocal functional has its own relaxations, and any other method is a single point on those of r²SCAN+rVV10. A barrier is its top over the starting state, so it leaves out the larger climb from any lower structure on the way. Barriers have no measured values. The nearest checks against measurements follow, for r²SCAN+rVV10. The steepest slope of a uniform reversal's energy against its polarisation, in stress-free cells, against alloy films' coercive fields: 4.0 times as large on 9 values (mark 50%). This missed our marks. In clamped AlScN it's 6 times. Films switch by nuclei and moving walls. That slope's relative changes, against those of coercive fields: the changes are 39% off; 12 of 14 go the right way. This met our marks."], "members": [{"member": "B", "r²SCAN+rVV10": 252.7, "r²SCAN": 260.7, "PBEsol": 236.6, "LDA": 240.8, "HSE06": 261.4}, {"member": "Y", "r²SCAN+rVV10": 219.8, "r²SCAN": 229.7, "PBEsol": 198.4, "LDA": 201.2, "HSE06": 226.4}, {"member": "La", "r²SCAN+rVV10": 257.1, "r²SCAN": 264.6, "PBEsol": 230.2, "LDA": 236.6, "HSE06": 261.1}, {"member": "Lu", "r²SCAN+rVV10": 213.7, "r²SCAN": 224.5, "PBEsol": 194.5, "LDA": 195.9, "HSE06": 222.7}, {"member": "Gd", "r²SCAN+rVV10": 230.1, "r²SCAN": 239.7, "PBEsol": 207.7, "LDA": 211.0, "HSE06": 237.2}, {"member": "In", "r²SCAN+rVV10": 259.6, "r²SCAN": 270.1, "PBEsol": 241.9, "LDA": 245.9, "HSE06": 269.5}, {"member": "Al", "r²SCAN+rVV10": 253.9, "r²SCAN": 264.7, "PBEsol": 231.8, "LDA": 234.3, "HSE06": 261.1}], "agreement": {"margin": 2.0, "all methods": {"on_each_member's_sign": {"agree": 7, "disagree": 0}, "on_each_pair's_order": {"agree": 18, "disagree": 2, "too_close_to_tell": 1}}, "r²SCAN against r²SCAN+rVV10": {"on_each_member's_sign": {"agree": 7, "disagree": 0}, "on_each_pair's_order": {"agree": 19, "disagree": 0, "too_close_to_tell": 2}, "mean_difference": 9.59, "mean_absolute_difference_as_percent_of_the_mean_size": 4.0, "mean_absolute_difference_in_changes_between_members_as_percent_of_their_mean_size": 6.9}, "PBEsol against r²SCAN+rVV10": {"on_each_member's_sign": {"agree": 7, "disagree": 0}, "on_each_pair's_order": {"agree": 18, "disagree": 1, "too_close_to_tell": 2}, "mean_difference": -20.8, "mean_absolute_difference_as_percent_of_the_mean_size": 8.6, "mean_absolute_difference_in_changes_between_members_as_percent_of_their_mean_size": 18.9}, "LDA against r²SCAN+rVV10": {"on_each_member's_sign": {"agree": 7, "disagree": 0}, "on_each_pair's_order": {"agree": 19, "disagree": 1, "too_close_to_tell": 1}, "mean_difference": -17.3, "mean_absolute_difference_as_percent_of_the_mean_size": 7.2, "mean_absolute_difference_in_changes_between_members_as_percent_of_their_mean_size": 16.5}, "HSE06 against r²SCAN+rVV10": {"on_each_member's_sign": {"agree": 7, "disagree": 0}, "on_each_pair's_order": {"agree": 18, "disagree": 0, "too_close_to_tell": 3}, "mean_difference": 7.5, "mean_absolute_difference_as_percent_of_the_mean_size": 3.1, "mean_absolute_difference_in_changes_between_members_as_percent_of_their_mean_size": 10.2}}}, {"quantity": "the barrier on the lowest free path found, in meV per formula unit", "methods_and_checks": ["DFT, from structures that the learned potential PET-MAD proposed. Each semilocal functional has its own relaxations, and any other method is a single point on those of r²SCAN+rVV10. A barrier is its top over the starting state, so it leaves out the larger climb from any lower structure on the way. On a free path the rows of atoms needn't reverse in step, so its barrier depends on the cell's size. The main method is r²SCAN+rVV10. The other methods have only the saddle that is highest in the main one. Barriers have no measured values. The nearest checks against measurements follow, for r²SCAN+rVV10. The steepest slope of a uniform reversal's energy against its polarisation, in stress-free cells, against alloy films' coercive fields: 4.0 times as large on 9 values (mark 50%). This missed our marks. In clamped AlScN it's 6 times. Films switch by nuclei and moving walls. That slope's relative changes, against those of coercive fields: the changes are 39% off; 12 of 14 go the right way. This met our marks."], "members": [{"member": "B", "r²SCAN+rVV10": 77.3, "r²SCAN": 78.1, "PBEsol": 66.8, "LDA": 67.7, "HSE06": 75.0}, {"member": "Y", "r²SCAN+rVV10": 77.5, "r²SCAN": 73.8, "PBEsol": 71.8, "LDA": 76.7, "HSE06": 71.7}, {"member": "La", "r²SCAN+rVV10": 74.3, "r²SCAN": 69.4, "PBEsol": 68.2, "LDA": 74.0, "HSE06": 66.6}, {"member": "Lu", "r²SCAN+rVV10": 82.0, "r²SCAN": 78.0, "PBEsol": 76.6, "LDA": 80.9, "HSE06": 75.5}, {"member": "Gd", "r²SCAN+rVV10": 78.6, "r²SCAN": 74.6, "PBEsol": 72.6, "LDA": 77.8, "HSE06": 72.0}, {"member": "In", "r²SCAN+rVV10": 90.3, "r²SCAN": 85.6, "PBEsol": 84.2, "LDA": 89.8, "HSE06": 82.9}, {"member": "Al", "r²SCAN+rVV10": 91.8, "r²SCAN": 87.4, "PBEsol": 85.7, "LDA": 91.1, "HSE06": 85.0}], "agreement": {"margin": 2.0, "all methods": {"on_each_member's_sign": {"agree": 7, "disagree": 0}, "on_each_pair's_order": {"agree": 15, "disagree": 3, "too_close_to_tell": 3}}, "r²SCAN against r²SCAN+rVV10": {"on_each_member's_sign": {"agree": 7, "disagree": 0}, "on_each_pair's_order": {"agree": 16, "disagree": 0, "too_close_to_tell": 5}, "mean_difference": -3.56, "mean_absolute_difference_as_percent_of_the_mean_size": 4.6, "mean_absolute_difference_in_changes_between_members_as_percent_of_their_mean_size": 23.5}, "PBEsol against r²SCAN+rVV10": {"on_each_member's_sign": {"agree": 7, "disagree": 0}, "on_each_pair's_order": {"agree": 16, "disagree": 0, "too_close_to_tell": 5}, "mean_difference": -6.56, "mean_absolute_difference_as_percent_of_the_mean_size": 8.0, "mean_absolute_difference_in_changes_between_members_as_percent_of_their_mean_size": 19.5}, "LDA against r²SCAN+rVV10": {"on_each_member's_sign": {"agree": 7, "disagree": 0}, "on_each_pair's_order": {"agree": 16, "disagree": 1, "too_close_to_tell": 4}, "mean_difference": -1.97, "mean_absolute_difference_as_percent_of_the_mean_size": 2.4, "mean_absolute_difference_in_changes_between_members_as_percent_of_their_mean_size": 35.2}, "HSE06 against r²SCAN+rVV10": {"on_each_member's_sign": {"agree": 7, "disagree": 0}, "on_each_pair's_order": {"agree": 16, "disagree": 0, "too_close_to_tell": 5}, "mean_difference": -6.16, "mean_absolute_difference_as_percent_of_the_mean_size": 7.5, "mean_absolute_difference_in_changes_between_members_as_percent_of_their_mean_size": 23.7}}}, {"quantity": "the polarisation that reverses by the layered hexagonal structure, in μC/cm²", "methods_and_checks": ["DFT, from structures that the learned potential PET-MAD proposed. Each semilocal functional has its own relaxations, and any other method is a single point on those of r²SCAN+rVV10. The nearest checks against measurements follow, for r²SCAN+rVV10. The polarisation, against the remanent one of AlScN, AlBN, AlYN, AlGdN, GaScN and ZnMgO films: 7% off on 15 values (mark 10%); the changes are 37% off; 6 of 6 go the right way. This met our marks."], "members": [{"member": "B", "r²SCAN+rVV10": 126.4, "r²SCAN": 126.2, "PBEsol": 126.6, "LDA": 128.7}, {"member": "Y", "r²SCAN+rVV10": 112.8, "r²SCAN": 112.9, "PBEsol": 113.0, "LDA": 114.7}, {"member": "La", "r²SCAN+rVV10": 113.1, "r²SCAN": 113.0, "PBEsol": 112.9, "LDA": 114.8}, {"member": "Lu", "r²SCAN+rVV10": 114.5, "r²SCAN": 114.6, "PBEsol": 114.7, "LDA": 116.6}, {"member": "Gd", "r²SCAN+rVV10": 113.3, "r²SCAN": 113.3, "PBEsol": 113.4, "LDA": 115.1}, {"member": "In", "r²SCAN+rVV10": 119.5, "r²SCAN": 119.2, "PBEsol": 119.6, "LDA": 121.8}, {"member": "Al", "r²SCAN+rVV10": 121.0, "r²SCAN": 120.8, "PBEsol": 121.1, "LDA": 123.2}], "agreement": {"margin": 0.3, "all methods": {"on_each_member's_sign": {"agree": 7, "disagree": 0}, "on_each_pair's_order": {"agree": 19, "disagree": 0, "too_close_to_tell": 2}}, "r²SCAN against r²SCAN+rVV10": {"on_each_member's_sign": {"agree": 7, "disagree": 0}, "on_each_pair's_order": {"agree": 19, "disagree": 0, "too_close_to_tell": 2}, "mean_difference": -0.0857, "mean_absolute_difference_as_percent_of_the_mean_size": 0.1, "mean_absolute_difference_in_changes_between_members_as_percent_of_their_mean_size": 3.2}, "PBEsol against r²SCAN+rVV10": {"on_each_member's_sign": {"agree": 7, "disagree": 0}, "on_each_pair's_order": {"agree": 19, "disagree": 0, "too_close_to_tell": 2}, "mean_difference": 0.1, "mean_absolute_difference_as_percent_of_the_mean_size": 0.1, "mean_absolute_difference_in_changes_between_members_as_percent_of_their_mean_size": 2.4}, "LDA against r²SCAN+rVV10": {"on_each_member's_sign": {"agree": 7, "disagree": 0}, "on_each_pair's_order": {"agree": 19, "disagree": 0, "too_close_to_tell": 2}, "mean_difference": 2.04, "mean_absolute_difference_as_percent_of_the_mean_size": 1.7, "mean_absolute_difference_in_changes_between_members_as_percent_of_their_mean_size": 4.9}}}]}